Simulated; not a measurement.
{"formula": "Bi4MnSe7", "space_group": "C2/m", "property": "a calculation that gave no result", "of": {"calculation": "the electrons' response", "settings": {"functional": "hse06"}}, "method": {"name": "the electrons' response in HSE06, for the crystal as relaxed in r²SCAN+rVV10", "program": "dft"}, "notes": ["The remaining notes are on the crystal's structure and ground state.", "A non-collinear magnetic order, of which none was calculated, may be lower.", "The ground state's band edges weren't searched for again with spin–orbit coupling, so its gap with that may be too wide. The ground state's two gaps alone don't show whether spin–orbit coupling has inverted the bands.", "Without spin–orbit coupling, the gap in r²SCAN+rVV10 of a compound of Pb, Bi or Po can be far wider than the real one, as it is in PbTe and Bi₂Te₃.", "With spin–orbit coupling a gap in r²SCAN+rVV10 is usually too narrow, unless the bands are inverted, so it needn't be nearer the real one than the gap without.", "r²SCAN+rVV10 can choose the wrong magnetic order, or give one to a crystal that really has none."], "structure": {"cell": {"a": 13.381, "b": 4.106, "c": 12.397, "beta": 104.91}, "sites": [["Bi", "4i", 0.1221, 0, 0.4275], ["Bi", "4i", 0.3204, 0, 0.1604], ["Mn", "2a", 0, 0, 0], ["Se", "2d", 0, 0.5, 0.5], ["Se", "4i", 0.028, 0, 0.8014], ["Se", "4i", 0.258, 0, 0.6464], ["Se", "4i", 0.3519, 0, 0.9497]], "relaxed_in": "r²SCAN+rVV10", "starting_structure": "a calculated one, made by putting other elements into a structure from the Materials Project or the Crystallography Open Database and relaxing it with the learned potential PET-OMat"}, "ground_state": {"method": "r²SCAN+rVV10", "program": "dft", "energy_above_hull_meV_per_atom": 11, "magnetic_order": "antiferromagnetic"}, "notes_on_the_results": {"notes": ["It was stopped before it finished."]}, "run_times": {"this_calculation": ["HSE06 single point (24 atoms, 16 k-points, spin-polarised): 58 s on 16 vCPUs (AMD EPYC).", "HSE06 DFPT permittivity and Born charges with their ground state, unfinished (24 atoms, 16 k-points, spin-polarised): 10 h on 32 vCPUs (Intel Xeon).", "Together these used 320 vCPU-hours."]}}